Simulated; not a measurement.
{"property": "adsorption energy", "adsorbate": "W(CO)6", "adsorbate_name": "hexacarbonyltungsten", "adsorbate_formula": "C6O6W", "surface": "bare Pd(111)", "series": ["Adsorption of compounds of W on bare Pd(111), changing the ligands", "Adsorption of W(CO)6 on the close-packed faces of bare metals, changing the metal"], "definition": "The energy of the slab with one adsorbate, less those of the relaxed clean slab and the free adsorbate, so that a negative one means binding. It has no zero-point, thermal or spin–orbit term.", "method": "Plane-wave PAW DFT, with a dipole correction and Gaussian smearing of 0.2 eV, extrapolated to none. r²SCAN+rVV10 relaxed the slabs at a cutoff of 570 eV with a shifted 2×2 mesh, and their energies are single points with a shifted 3×3 mesh. rev-vdW-DF2 and vdW-DF2 each relaxed the lowest structure and its references again, with no search of its own (so a looser form may be lower in it) and with the slab scaled to its own lattice, at 510 eV (570 for vdW-DF2). The free adsorbate is in a box, at Γ with 0.01 eV of smearing, relaxed from a conformer that the learned potential OrbMol chose. The DFT code's cutoffs are the middle of a smooth edge, and its single points have its search for lower electronic states. The slab's runs have no spin, though r²SCAN+rVV10 would lower the clean one's free energy at this smearing by 0.43 eV by making it magnetic, which is probably an artefact.", "slab": "The slab was cut from the bulk crystal, with 4 atomic layers. The lowest 2 are held at the bulk's places. Its cell has 64 Pd, and one adsorbate on one side, which is 0.95 per nm².", "search": "The learned potential PET-MAD with D3 and another learned potential proposed poses from 240 starts and 64 further moves. DFT took a few steps in 12 trials, and went on to relax 5. The search was for the whole molecule, and didn't look for its reactions, whose products may lie much lower. Starts were put in contact, so a barrier may lie between the gas and a structure here.", "known_errors": "Against 16 measured energies of NH₃ and small organic molecules on Cu, Ag, Au and Pt, r²SCAN+rVV10 failed our check. It missed them by 0.22 eV on average (31% of their mean), always binding too strongly, and changes between like cases by 0.22 eV (42%). The other methods' errors in the energies were 11% in rev-vdW-DF2, 34% in vdW-DF2 and 55% in RPBE (4 cases). None of those adsorbates had W. Against the RPA on its own structures, on Cu, Ru, Mo and TiN, r²SCAN+rVV10 bound molecules more strongly by 0.42 eV on average (44%, in 38 cases), and atoms and radicals by 0.45 eV (12%, in 17). rev-vdW-DF2 did so by 21% and 13%. In 70 random cases, two searches that were at least as thorough as this one differed by over 0.05 eV in five (by up to 1.2 eV, or about 50%), and in a sixth only one of them found a minimum with the molecule whole. So a lower structure is missed in a few per cent or more. In 25 cases, 1.3 to 2 times the area moved the energy by 0.02 eV on average (1%), and 0.19 at most. On ten metallic faces two more held layers moved CO's and O's energies by 0.06 eV on average (2%), and by 0.13 at most.", "adsorption_energy_eV": {"r²SCAN+rVV10": -2.77, "rev-vdW-DF2": -2.16, "vdW-DF2": -0.7}, "agreement": "The 3 functionals agree on the sign. They span 2.07 eV, or 75% of r²SCAN+rVV10's value.", "lower_product_from_another_start": {"about": "So in r²SCAN+rVV10 the whole adsorbate is at best metastable. The barrier to this wasn't calculated and may be high, and other products may lie lower.", "binding": "It is split into C5O5W (bonded to the surface's Pd) and CO (bonded to the surface's Pd). Within the adsorbate 1 W–C bond opened.", "energy_from_the_same_zero_eV": {"r²SCAN+rVV10": -4.23, "rev-vdW-DF2": -3.55, "vdW-DF2": -1.78}}, "log10_of_the_desorption_rate_per_s": {"about": "Only an estimate, which takes the binding energy for the barrier. Its prefactor of 1e16 per second is assumed, and could be off by two or three powers of ten. Each 0.1 eV of error in the energy is about another, and r²SCAN+rVV10 mostly binds too strongly, so the true rate is probably higher, and may lie outside the range. A reaction may come first.", "150 °C": {"r²SCAN+rVV10": -17, "range_over_the_functionals": [-17, 8]}, "300 °C": {"r²SCAN+rVV10": -8, "range_over_the_functionals": [-8, 10]}}, "in_r²SCAN+rVV10": {"geometry": {"about": "A bond here is a distance within 0.4 Å of the sum of two covalent radii, or 0.3 Å with H.", "binding": "Its W is bonded to 1 Pd of the surface; 2 of its C are each bonded to 1 Pd of the surface; 1 of its C is bonded to 2 Pd of the surface; 1 of its O is bonded to 1 Pd of the surface.", "bonds_to_the_surface": {"adsorbate W (which had bonds to 6 C) to surface Pd": {"ang": [2.82], "bond_index_ICOBI": [0.19]}, "adsorbate C (which had bonds to 1 O and 1 W) to surface Pd": {"ang": [1.97, 2.02, 2.03, 2.08], "bond_index_ICOBI": [0.57, 0.5, 0.47, 0.47]}, "adsorbate O (which had bonds to 1 C) to surface Pd": {"ang": [2.29], "bond_index_ICOBI": [0.14]}}, "height_of_its_lowest_C_over_the_outermost_Pd_ang": 1.55, "its_most_changed_bonds_free_and_adsorbed_ang": {"W–C": [[2.048, 2.313], [2.048, 2.249], [2.048, 2.158], [2.048, 2.004]], "C–O": [[1.142, 1.212], [1.142, 1.176], [1.142, 1.17], [1.142, 1.143]]}, "largest_move_in_the_slab_but_for_H_ang": {"Pd": 0.17}, "shortest_distance_to_its_periodic_images_ang": 5.29}, "parts_of_the_energy_eV": {"straining_the_slab": 0.23, "straining_the_adsorbate": 2.64, "between_its_periodic_images_without_the_slab": 0.0, "joining_the_two_in_those_shapes": -5.64}, "rVV10's_term_within_the_whole_eV": -0.98, "bader_charges_e": {"net_on_the_adsorbate's_atoms": -0.28, "at_its_closest_bonds_before_and_after": {"adsorbate W (which had bonds to 6 C)": [1.63, 1.6], "adsorbate C (which had bonds to 1 O and 1 W)": [0.9, 0.83], "adsorbate O (which had bonds to 1 C)": [-1.17, -1.13], "surface Pd": [-0.03, -0.01]}}, "dipole_of_the_free_adsorbate_debye": 0.0, "work_function_clean_and_covered_eV": [5.33, 5.46], "d_band_centre_of_the_clean_site_from_the_fermi_level_eV": {"Pd": -1.82}, "other_relaxed_structures": [{"binding": "3 of its C are each bonded to 1 Pd of the surface.", "closest_bonds": ["adsorbate C (which had bonds to 1 O and 1 W) to surface Pd, 1.96 Å", "adsorbate C (which had bonds to 1 O and 1 W) to surface Pd, 1.97 Å"], "energy_from_the_same_zero_eV": -2.7}], "structure": {"about": "In Å, from the slab's nearest atom, with z along the outward normal.", "cell_ang": [[11.004, 0.0, 0.0], [-5.502, 9.529, 0.0], [0.0, 0.0, 28.0]], "adsorbate": ["W 1.64 -1.03 2.28", "C 3.78 -0.88 1.41", "O 4.81 -0.47 1.91", "C -0.18 0.25 1.94", "O -0.96 0.90 2.52", "C 2.26 0.70 3.15", "O 2.60 1.65 3.69", "C 0.84 -2.98 1.85", "O 0.38 -4.00 2.23", "C 2.90 -2.02 3.47", "O 3.60 -2.58 4.19", "C 0.41 -1.30 3.83", "O -0.28 -1.48 4.73"], "nearest_atoms_of_the_slab": ["Pd 0.00 0.00 0.00", "Pd 1.30 -2.49 -0.05", "Pd 2.76 0.04 -0.09", "Pd 4.05 -2.38 0.00", "Pd 5.59 0.04 -0.17", "Pd -0.04 -4.84 -0.16", "Pd -1.37 2.39 -0.16", "Pd -1.44 -2.40 -0.17", "Pd -2.73 -0.01 -0.17", "Pd 2.75 -4.81 -0.18", "Pd 1.37 2.40 -0.15", "Pd 6.85 -2.40 -0.18", "Pd 4.12 2.38 -0.19"]}}, "as_the_other_functionals_relaxed_it": {"rev-vdW-DF2": {"lattice_longer_by_percent": 0.6, "bond_from_its_W_to_Pd_ang": 2.83}, "vdW-DF2": {"lattice_longer_by_percent": 5.1, "binding": "3 of its C are each bonded to 1 Pd of the surface.", "bond_from_its_C_to_Pd_ang": 2.04}}, "orbital_levels_from_the_vacuum_eV": {"about": "An empty level within 1.2 eV of the vacuum is left out.", "r²SCAN+rVV10": {"free_adsorbate": {"highest_filled": -6.6, "lowest_empty": -2.74}}}, "runs_below": "They are those on the slab with its adsorbate, and any that ran out of memory. The references' had like inputs, and are left out with their warnings. The first steps were stopped after six on purpose, which the DFT code can call a failure.", "run_times": ["relaxations with a learned potential, and not DFT (77 atoms): 34 s on one shared H100.", "search for poses with the learned potential PET-MAD-S 1.6.0 and D3 (77 atoms): 1,088 s on 16 vCPUs (Intel Xeon).", "r²SCAN+rVV10 first steps from several poses in the DFT code, 4 runs (77 atoms): 423 to 1,628 s each on 8 vCPUs (AMD EPYC, Intel Xeon).", "r²SCAN+rVV10 relaxation, 5 runs (77 atoms): 215 to 1,353 s each on 8 vCPUs (AMD EPYC, Intel Xeon).", "run in the DFT code that needed more memory: 901 s on 8 vCPUs (Intel Xeon).", "r²SCAN+rVV10 single point (77 atoms): 641 s on 16 vCPUs (AMD EPYC).", "r²SCAN+rVV10 single point, 2 runs (77 atoms): 696 to 748 s each on 8 vCPUs (Intel Xeon).", "rev-vdW-DF2 relaxation, 2 runs (77 atoms): 828 to 858 s each on 8 vCPUs (Intel Xeon).", "rev-vdW-DF2 single point, 2 runs (77 atoms): 119 to 175 s each on 8 vCPUs (AMD EPYC, Intel Xeon).", "vdW-DF2 relaxation, 2 runs (77 atoms): 1,141 to 1,150 s each on 8 vCPUs (AMD EPYC, Intel Xeon).", "vdW-DF2 single point, 2 runs (77 atoms): 66 to 108 s each on 16 vCPUs (AMD EPYC)."]}